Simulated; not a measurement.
{"formula": "Rb3PdF5", "space_group": "P4/mbm", "property": "spin–orbit splittings at the band edges", "method": {"name": "r²SCAN with spin–orbit coupling", "program": "dft", "known_error": "In our tests on 11 semiconductors with no atom heavier than tellurium, r²SCAN's split-off energies were typically 5% under the measured ones (in Carrier and Wei, arXiv:cond-mat/0403409), while its gaps are usually too narrow, and its spin splittings have had only one test against measurement (Sakano et al., arXiv:1205.3005)."}, "notes": ["The bands, and so the gap, were made self-consistent with spin–orbit coupling, with no atom moved.", "The crystal has an inversion, which with time reversal keeps every level twofold, so no band's spins are split.", "Coordinates of k are in the reciprocal axes of the conventional cell.", "The remaining notes are on the crystal's structure and ground state.", "In our tests on compounds of Rh, Ir, Pd, Pt or Au with oxygen or a halogen, the gap in r²SCAN was typically 30 to 50% narrower than HSE06's, which may itself be too wide."], "values": {"r²SCAN_gap_without_the_coupling_eV": 2.8, "r²SCAN_gap_with_the_coupling_eV": 2.68, "valence_top_at": "Z", "conduction_bottom_at": "near k = (0.25, 0.25, 0.5)", "valence_spin_splitting_meV": 0, "valence_spin_splitting_coefficient_α_eV_Å": 0, "conduction_spin_splitting_meV": 0, "conduction_spin_splitting_coefficient_α_eV_Å": 0}, "structure": {"cell": {"a": 7.404, "c": 6.423}, "sites": [["Rb", "2a", 0, 0, 0], ["Rb", "4h", 0.1724, 0.6724, 0.5], ["Pd", "2d", 0, 0.5, 0], ["F", "2b", 0, 0, 0.5], ["F", "8k", 0.3652, 0.8652, 0.2119]], "relaxed_in": "r²SCAN", "starting_structure": "a calculated one from the Materials Project"}, "ground_state": {"method": "r²SCAN", "program": "dft", "energy_above_hull_meV_per_atom": 8, "magnetic_order": "none"}, "notes_on_the_results": {"notes": ["Without the coupling, neither edge is a threefold level that lies clear of the other bands, so no split-off energy is given."]}, "run_times": {"this_property": ["r²SCAN+SOC single point with band energies (18 atoms, 36 k-points, with a search for the band edges over many further k-points): 16 s on 16 vCPUs (AMD EPYC)."]}}